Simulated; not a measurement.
{"formula": "CeAg3Cl7", "space_group": "Cm", "property": "spin–orbit splittings at the band edges", "method": {"name": "r²SCAN with spin–orbit coupling", "program": "dft", "known_error": "In our tests on 11 semiconductors with no atom heavier than tellurium, r²SCAN's split-off energies were typically 5% under the measured ones (in Carrier and Wei, arXiv:cond-mat/0403409), while its gaps are usually too narrow, and its spin splittings have had only one test against measurement (Sakano et al., arXiv:1205.3005)."}, "notes": ["The bands, and so the gap, were made self-consistent with spin–orbit coupling, with no atom moved.", "Coordinates of k are in the reciprocal axes of the conventional cell.", "The remaining notes are on the crystal's structure and ground state.", "r²SCAN+rVV10 puts Cu's and Ag's filled d levels too high, so such a compound's gap is typically 1 to 2 eV too narrow, and can close."], "caution": "Some of these results are doubtful; see the notes after them.", "values": {"r²SCAN_gap_without_the_coupling_eV": 0.41, "r²SCAN_gap_with_the_coupling_eV": 0.29, "valence_top_at": "near k = (0.01, 0.05, 0.49)", "conduction_bottom_at": "near k = (0.67, 0, −0.83)", "valence_spin_splitting_meV": 15, "valence_spin_splitting_coefficient_α_eV_Å": 0.17, "conduction_spin_splitting_meV": 13, "conduction_spin_splitting_coefficient_α_eV_Å": "under 0.05"}, "structure": {"cell": {"a": 12.904, "b": 7.738, "c": 9.322, "beta": 141.87}, "sites": [["Ag", "2a", 0, 0, 0], ["Ag", "4b", 0.0686, 0.3095, 0.7034], ["Ce", "2a", 0.6164, 0, 0.2247], ["Cl", "2a", 0.4448, 0, 0.7817], ["Cl", "2a", 0.6349, 0, 0.5359], ["Cl", "2a", 0.9712, 0, 0.688], ["Cl", "4b", 0.2592, 0.2303, 0.2512], ["Cl", "4b", 0.3879, 0.2447, 1.0427]], "relaxed_in": "r²SCAN+rVV10", "starting_structure": "a calculated one from the Alexandria database"}, "ground_state": {"method": "r²SCAN+rVV10", "program": "dft", "energy_above_hull_meV_per_atom": 61, "magnetic_order": "none"}, "notes_on_the_results": {"notes": ["r²SCAN's gap with the coupling, 0.29 eV, is well under HSE06's with spin–orbit coupling, 1.23, which can make the spin splittings many times too large.", "Without the coupling, neither edge is a threefold level that lies clear of the other bands, so no split-off energy is given.", "Spins at the valence edge: the band's two branches lie 15 meV apart. The edge lies 0.043 Å⁻¹ from the zone-boundary point k = (0, 0, 0.5), where time reversal makes them meet, and 4.4 meV higher than the band there. Near that point they part by 2αk, with a linear coefficient α of 0.17 eV Å along [0 1 0], 0.05 roughly along [2 0 3], and next to nothing at right angles to both. The spins keep mostly to one axis, along [3 0 2]. Their component along it makes up 92% of their squared length, with each direction of k weighted by its splitting squared. Rashba's pattern makes up 70% of the spins' squared length, with the same weights.", "Spins at the conduction edge: the band's two branches lie 13 meV apart. The edge lies 0.164 Å⁻¹ from the zone-boundary point k = (1, 0, −1), where time reversal makes them meet, and 4.3 meV lower than the band there. Near that point they have no splitting that is linear in k, or one with a coefficient under 0.05 eV Å. The fit gives about 0.048, which is too small to be resolved here.", "The remaining notes are on the crystal's structure and ground state.", "The crystal's relaxation moved far from the starting structure."]}, "run_times": {"this_property": ["r²SCAN single point, 2 runs (11 atoms): 18 s (32 k-points) and 73 s (144 k-points) on 4 vCPUs (Intel Xeon).", "r²SCAN single point with band energies (11 atoms, 80 k-points, bands at 145 k-points): 22 s on 16 vCPUs (Intel Xeon).", "r²SCAN single point with band energies (11 atoms, 80 k-points, bands at 21 k-points): 37 s on 4 vCPUs (Intel Xeon).", "r²SCAN+SOC single point with band energies (11 atoms, 60 k-points, with a search for the band edges over many further k-points): 57 s on 16 vCPUs (Intel Xeon).", "Together these used 30 vCPU-minutes."]}}